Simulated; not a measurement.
{"reaction": "[As(OH)₃] + C₃H₄O₄ ⇌ [As(C₃H₃O₄)(OH)₂] + H₂O", "what": "Exchange of hydroxide, oxide or water for C₃H₄O₄, to give As(III) with 1 × malonate, at a net charge of 0", "ligand": {"name": "malonate", "as_a_neutral_molecule": "C₃H₄O₄", "SMILES_without_its_movable_protons,_and_with_its_donors_numbered": "[O-:1]C(=[O:2])CC([O-:3])=[O:4]"}, "about": "An equilibrium in water at 25 °C and infinite dilution, of the sort that decides what wet etches, cleans and polishes dissolve and keep in solution. A complex here has one central atom, and is given in its lowest form found, with whatever number of bound waters that has. Ions and ligands are crossed to fill series, so many of these species would really precipitate, polymerise or react further, or form too slowly to be seen, and none of that is considered.", "series": ["Exchange of hydroxide, oxide or water for C₃H₄O₄, to give M(III) with 1 × malonate, at a net charge of 0", "Exchange of hydroxide, oxide or water for L, with a charge of 0, to give As(III) with 1 × L, at a net charge of 0", "Exchange of hydroxide, oxide or water for C₃H₄O₄, to give As(III) with n × malonate, at a net charge of 0", "Exchange of hydroxide, oxide or water for C₃H₄O₄, to give As(III) with 1 × malonate, at a net charge of q"], "method": {"solvent": "There are two models of the water, both inside a continuum. The fuller one gives each solute 12 explicit outer waters, beyond any that are bound to its centre. The other has no outer waters. The continuum has no hydrogen bonds, and hydrates small or highly charged ions too weakly, so without outer waters a reaction that neutralises charge is often too favourable by many powers of ten.", "structures": "The learned potential OrbMol-v2, with a cheap continuum and corrections from DFT, searched the number of bound waters, the donors, the protons' places, the shape and the conformation. The lowest forms were then relaxed in B3LYP-D4 by PySCF, in C-PCM water with SMD's radii, with def2-SVP on H to F, def2-TZVP on heavier atoms (less the main groups' f functions), and diffuse functions on N, chalcogens and halogens. They were ranked by their free energy in ωB97M-V, the main method, less 8 kJ/mol for each bound water, which is our estimate of its gain from outer waters. The lowest was given outer waters, as were any close second and any likely form with one or two more bound waters, which may last only among outer ones. The lowest of those was then taken, by that method and the potential's vibrations, or by DFT's own where those were in doubt. It's used in every method. The model with no outer waters uses the form from which that cluster was begun, which needn't be its own lowest. Except under its clusters, a species is described below as it is with no outer waters.", "outer_waters": "The learned potential searched about 250 arrangements of the outer waters on that form, and B3LYP-D4 relaxed the whole of the likeliest cluster in which the solute keeps its protons and ligands. Its vibrations are from one-sided differences of DFT's forces, less the potential's estimate of their anharmonic error. A solute X has the chemical potential of X(H₂O)₁₂, less that of (H₂O)₁₂ at a twelfth of the liquid's concentration. One minimum so stands for the liquid's many arrangements. Bound waters may come off as it relaxes, which leaves more than 12 outer ones, and those further ones are subtracted at water's own chemical potential. The solute's conformation isn't searched again among the waters, so it may keep an inner hydrogen bond that they would really open. A free ligand, or an ion with only water's ligands, usually has the mean of two or three independent searches. Any CCSD(T) value with outer waters is ωB97M-V's, plus what CCSD(T) changes in the reaction without them, in which each proton is for this counted as H₃O⁺ less H₂O. There is none if a species has another form among the waters.", "free_energies": "All methods share the terms for nuclear motion: a rigid rotor with B3LYP-D4's unscaled harmonic vibrations, from differences of its forces, with Grimme's free-rotor entropy for modes under about 100 cm⁻¹. Small imaginary wavenumbers, which waters' nearly free turns often give, count as real. The terms include the spin's multiplicity and the symmetry number, which for a complex and its clusters is that of its donors on the nearest ideal polyhedron, halved if it's chiral and its ligand isn't. A linear complex has the whole molecule's, if that is larger. Other forms, conformers and orbital degeneracy aren't counted. Solutes are at 1 mol/L, and water is the pure liquid.", "open_forms": "Where one of the free ligand's lowest forms was closed by a hydrogen bond from an acidic OH, its open conformers were searched too, and the lowest was also given outer waters, unless it lay far higher.", "energies": "Final energies are single points by PySCF, in the def2-TZVPD basis with density fitting, in SMD's continuum of water at 25 °C, with SMD18's radii for Br and I and at least 2 Å for each metal. Elements past Kr have def2's scalar-relativistic core potentials, and there is no other relativity, no spin–orbit coupling and no counterpoise correction. The second continuum is C-PCM, with 1.2 times the van der Waals radii (1.32 Å for H, and at least 2.4 Å for metals) and no surface tensions. The values in a vacuum are on the same structures. There most ions with two or more negative charges don't bind their last electrons, which only the basis holds in. CCSD(T) is a composite estimate of its basis limit in a vacuum, with ωB97M-V's solvation energy added: Hartree–Fock in quadruple zeta, MP2's correlation extrapolated from triple and quadruple zeta (both by PySCF), and Psi4's DLPNO-CCSD(T) less its local MP2 in triple zeta, with its normal cut-offs, but for a tight one on pairs and looser ones on triples. The bases are jun-cc-pV(n+d)Z for H, B to F and Al to Cl, cc-pwCVnZ for the d block, and aug-cc-pwCVnZ less its highest diffuse shell for the heavier p block, with core potentials from Cu on. The d block's outer cores and the heavier p block's d shells are correlated, and other cores are frozen. On 14 small reactions of ours, the local approximation was 0.014 eV (0.6% of their mean size) from canonical CCSD(T) on average, and at most 0.04 eV (3%), and bound every complex a little too weakly.", "water": "With outer waters, a water molecule's chemical potential is the step from (H₂O)₁₂ to (H₂O)₁₃, by the means of about 16 searches of each. Without them, it's that of one molecule in the continuum, at 55.34 mol/L.", "properties": "Charges, spins and Wiberg's bond orders are of ωB97M-V's orbitals in SMD, in intrinsic atomic orbitals that are built on the free atoms' Hartree–Fock orbitals. The frontier levels are that calculation's too, where the lowest empty one is often a diffuse state, and the dipole is about the centre of mass.", "tests": "Of 464 species that were searched again with twice the starts, 13 came out over 14 kJ/mol lower with outer waters, which is 2.5 powers of ten in a constant, and 13 as much higher. The largest fall was 25 kJ/mol. Of 925 searches of outer waters on ions that had several, 1 ended over 25 kJ/mol above their middle one, or the lower of two. Such a stray is left out, but wouldn't be noticed in a complex with a ligand, which nearly always has only one. In 189 reactions with no outer waters, ωB97M-V/def2-QZVPPD was 2.9 kJ/mol from the main method on average (4.2% of their free energies' mean size). In 189 reactions with no outer waters, ωB97M-V by Psi4 was 0.9 kJ/mol from the main method on average (1.3% of their free energies' mean size).", "runs": "The runs below include those on rival forms, whose warnings needn't apply to the forms that are used."}, "doubts": ["Some of these results are doubtful; see the notes after them."], "species": [{"species": "[As(OH)₃]", "spin": "singlet", "coordination_number": 3, "shape": "trigonal pyramidal", "bonds_to_the_centre": [{"donor": "OH", "B3LYP-D4_lengths_Å": [1.812, 1.813, 1.828], "ωB97M-V_bond_orders": [0.8, 0.8, 0.78]}], "ωB97M-V_charges_e": {"As": 1.37, "OH, on average": -0.46}, "most_positive_proton": {"on": "O", "ωB97M-V_charge_e": 0.409, "B3LYP-D4_bond_length_Å": 0.972}, "ωB97M-V_levels_eV": {"highest filled": -9.867, "lowest empty": 1.275}, "ωB97M-V_dipole_D": 6.51, "CCSD_T1_diagnostic": 0.0151, "symmetry_number": 3, "searched": {"relaxations by the learned potential": 264, "constitutions ranked by DFT": 7}, "its_clusters_with_outer_waters": [{"hydrogen_bonds_given_to_the_outer_waters": 3, "hydrogen_bonds_taken_from_them": 4, "ωB97M-V_charge_on_them_e": 0.0, "B3LYP-D4_bonds_to_the_centre_Å": {"OH": [1.79, 1.818, 1.839]}}, {"hydrogen_bonds_given_to_the_outer_waters": 3, "hydrogen_bonds_taken_from_them": 3, "ωB97M-V_charge_on_them_e": 0.01, "B3LYP-D4_bonds_to_the_centre_Å": {"OH": [1.804, 1.807, 1.829]}}, {"hydrogen_bonds_given_to_the_outer_waters": 3, "hydrogen_bonds_taken_from_them": 4, "ωB97M-V_charge_on_them_e": -0.03, "B3LYP-D4_bonds_to_the_centre_Å": {"OH": [1.805, 1.807, 1.829]}}]}, {"species": "C₃H₄O₄", "spin": "singlet", "the_ligands'_movable_protons_are_on": {"carboxyl O": 2}, "most_positive_proton": {"on": "O", "ωB97M-V_charge_e": 0.434, "B3LYP-D4_bond_length_Å": 0.977}, "ωB97M-V_most_negative_donor's_charge_e": -0.59, "ωB97M-V_levels_eV": {"highest filled": -10.992, "lowest empty": 0.852}, "ωB97M-V_dipole_D": 4.01, "CCSD_T1_diagnostic": 0.0157, "symmetry_number": 1, "searched": {"relaxations by the learned potential": 352, "constitutions ranked by DFT": 2}, "its_clusters_with_outer_waters": [{"hydrogen_bonds_given_to_the_outer_waters": 2, "hydrogen_bonds_taken_from_them": 4, "ωB97M-V_charge_on_them_e": 0.11}, {"hydrogen_bonds_given_to_the_outer_waters": 2, "hydrogen_bonds_taken_from_them": 5, "ωB97M-V_charge_on_them_e": 0.05}, {"hydrogen_bonds_given_to_the_outer_waters": 2, "hydrogen_bonds_taken_from_them": 3, "ωB97M-V_charge_on_them_e": 0.13}]}, {"species": "[As(C₃H₃O₄)(OH)₂]", "spin": "singlet", "coordination_number": 3, "shape": "trigonal pyramidal", "bonds_to_the_centre": [{"donor": "carboxyl O of C₃H₃O₄", "B3LYP-D4_lengths_Å": [1.952], "ωB97M-V_bond_orders": [0.56]}, {"donor": "OH", "B3LYP-D4_lengths_Å": [1.777, 1.799], "ωB97M-V_bond_orders": [0.87, 0.84]}], "ωB97M-V_charges_e": {"As": 1.42, "C₃H₃O₄": -0.58, "OH, on average": -0.42}, "the_ligands'_movable_protons_are_on": {"carboxyl O": 1}, "most_positive_proton": {"on": "O", "ωB97M-V_charge_e": 0.418, "B3LYP-D4_bond_length_Å": 0.974}, "ωB97M-V_levels_eV": {"highest filled": -10.399, "lowest empty": 0.919}, "ωB97M-V_dipole_D": 7.97, "CCSD_T1_diagnostic": 0.0161, "symmetry_number": 1, "searched": {"relaxations by the learned potential": 440, "constitutions ranked by DFT": 29}, "B3LYP-D4_atoms_Å": "As 0.000 0.000 0.000; O 0.772 0.605 -1.687; C 0.182 1.560 -2.348; O -0.810 2.166 -1.928; C 0.825 1.862 -3.683; C 0.217 2.968 -4.530; O 0.689 3.259 -5.616; O -0.839 3.609 -4.056; H 1.886 2.109 -3.513; H 0.832 0.938 -4.284; O 0.711 1.335 0.973; O 1.345 -1.132 0.262; H -1.075 3.224 -3.160; H 0.058 2.048 1.090; H 2.217 -0.697 0.288", "its_clusters_with_outer_waters": [{"hydrogen_bonds_given_to_the_outer_waters": 2, "hydrogen_bonds_taken_from_them": 3, "ωB97M-V_charge_on_them_e": 0.01, "B3LYP-D4_bonds_to_the_centre_Å": {"carboxyl O of C₃H₃O₄": [1.951], "OH": [1.768, 1.79]}}], "the_first_cluster's_B3LYP-D4_atoms_Å": "As 0.000 0.000 0.000; O 0.278 0.112 -1.928; C -0.605 0.558 -2.769; O -1.682 1.073 -2.455; C -0.203 0.358 -4.213; C -0.801 1.319 -5.215; O -0.295 1.470 -6.323; O -1.903 1.956 -4.887; H 0.887 0.358 -4.315; H -0.549 -0.653 -4.501; O 0.100 1.757 0.327; O 1.714 -0.365 0.237; H -2.122 1.746 -3.931; H -0.813 2.177 0.335; H 2.329 0.180 -0.335; O 3.041 2.036 -4.152; H 3.176 1.485 -3.355; H 2.882 1.429 -4.909; O -1.365 4.421 -1.878; H -1.886 4.818 -2.612; H -0.641 3.943 -2.329; O -1.925 8.308 -4.220; H -2.577 8.789 -4.752; H -2.255 7.379 -4.184; O 1.928 3.380 -0.929; H 1.238 2.861 -0.454; H 1.528 3.570 -1.805; O 3.302 1.106 -1.413; H 2.904 2.002 -1.234; H 4.224 1.169 -1.121; O 2.398 0.622 -6.478; H 2.841 1.024 -7.240; H 1.460 0.905 -6.547; O -2.249 3.018 0.228; H -2.035 3.539 -0.592; H -2.955 2.409 -0.035; O 0.777 3.427 -3.484; H 1.554 2.906 -3.800; H 0.535 4.042 -4.214; O -0.179 5.112 -5.442; H -0.308 4.723 -6.340; H 0.133 6.040 -5.566; O -0.604 3.780 -7.811; H -1.512 3.903 -8.126; H -0.605 2.906 -7.360; O -2.482 5.601 -4.124; H -3.258 5.227 -4.568; H -1.698 5.351 -4.684; O 0.463 7.788 -5.501; H 0.473 8.204 -6.376; H -0.389 8.074 -5.088"}], "notes_on_the_results": {"doubts": ["[As(OH)₃]: In a cluster with outer waters: It has an imaginary wavenumber of 101i cm⁻¹, which was counted as real, so it may not be a minimum."]}, "run_times": ["a search by a learned potential (OrbMol-v2, with a cheap continuum), with single points by B3LYP-D4 in C-PCM water in PySCF, 3 runs (3 to 11 atoms): 18 to 197 s each on 8 vCPUs (AMD EPYC).", "relaxation of the likeliest forms by B3LYP-D4 in C-PCM water, in PySCF, 5 runs (3 to 11 atoms): 17 to 152 s each on 4 vCPUs (AMD EPYC).", "a search by a learned potential (OrbMol-v2, with a cheap continuum), with single points and forces by B3LYP-D4 in C-PCM water in PySCF, 2 runs (10 to 11 atoms): 76 to 156 s each on 8 vCPUs (AMD EPYC).", "vibrations by B3LYP-D4 in C-PCM water, in PySCF, 4 runs (3 to 11 atoms): 5 to 209 s each on 4 vCPUs (AMD EPYC).", "def2-TZVPD single points in PySCF, in four functionals in SMD water, and in ωB97M-V also in C-PCM and a vacuum, 14 runs (3 to 15 atoms): 11 to 387 s each on 4 vCPUs (AMD EPYC, Intel Xeon).", "a search for forms with more bound waters by a learned potential (OrbMol-v2, with a cheap continuum), with single points by B3LYP-D4 in C-PCM water in PySCF, 2 runs (10 to 18 atoms): 20 to 44 s each on 8 vCPUs (AMD EPYC).", "a search of outer waters by a learned potential (OrbMol-v2, with a cheap continuum), 10 runs (43 to 51 atoms): 624 to 1,184 s each on 32 vCPUs (AMD EPYC).", "relaxation with outer waters by B3LYP-D4 in C-PCM water, in PySCF, 10 runs (43 to 51 atoms): 388 to 1,208 s each on 16 vCPUs (AMD EPYC, Intel Xeon).", "vibrations with outer waters by B3LYP-D4 in C-PCM water, in PySCF, 8 runs (43 to 51 atoms): 1,483 to 2,318 s each on 32 vCPUs (AMD EPYC).", "def2-TZVPD single points in PySCF, in three functionals in SMD water, 9 runs (43 to 47 atoms): 483 to 1,094 s each on 16 vCPUs (AMD EPYC, Intel Xeon).", "a search by a learned potential (OrbMol-v2, with a cheap continuum), with single points by B3LYP-D4 in C-PCM water in PySCF (18 atoms): 190 s on 16 vCPUs (AMD EPYC).", "relaxation of the likeliest forms by B3LYP-D4 in C-PCM water, in PySCF, 2 runs (15 to 18 atoms): 149 to 522 s each on 8 vCPUs (AMD EPYC).", "a search by a learned potential (OrbMol-v2, with a cheap continuum), with single points and forces by B3LYP-D4 in C-PCM water in PySCF (21 atoms): 268 s on 16 vCPUs (AMD EPYC).", "vibrations by B3LYP-D4 in C-PCM water, in PySCF, 2 runs (12 to 15 atoms): 94 to 233 s each on 16 vCPUs (AMD EPYC).", "def2-TZVPD single points in PySCF, in three functionals in SMD water (51 atoms): 716 s on 32 vCPUs (Intel Xeon)."]}